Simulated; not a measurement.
{"formula": "Mn2FeGe", "space_group": "F-43m", "property": "surface energy and work function", "of": {"face": "(1 1 1)", "terminations": ["Mn, with Ge at 0.90 Å beneath it as cut", "Mn, with Fe at 0.88 Å beneath it as cut"]}, "method": {"name": "r²SCAN on a slab", "program": "dft", "known_error": "In our r²SCAN tests on four faces of Fe and Ni, work functions were 0.25 to 1.0 eV too low, and Fe's mean surface energy matched measurement; other magnets' are untested."}, "notes": ["Those differ slightly, which adds to the error of any difference between the runs, and can by itself fail a check.", "The slab was started in the crystal's magnetic order, and no other was tried at the face.", "The surface stress is rough: in our test on one face of a metal, it went from 0.8 to 1.9 N/m with the mesh and the thickness.", "The moments are sizes, for each element's outermost atoms, however deep those lie. Each is within a sphere whose radius is about 0.4 of its atom's shortest bond, so a change in that bond at the face changes the value by that alone.", "The cut breaks 26.9 Mn–Fe (2.59 to 2.97 Å), 26.9 Mn–Ge (2.57 to 2.98 Å), 20.2 Mn–Mn (2.55 Å) and 6.7 Fe–Ge (2.66 Å) bonds per nm², for the two new faces together.", "The slab's two sides differ, so its energy and stress are their means, and any pair of numbers is in the order of the terminations.", "The slab is bare and stoichiometric. A learned potential (PET-OMat) chose its cut and starting positions, from which r²SCAN relaxed it, with its middle held. A reconstruction may have been missed, and no other thickness was tried.", "The remaining notes are on the crystal's structure and ground state.", "r²SCAN puts the magnetic metals Cr, Fe and Co too low in energy beside many of their compounds, so one that has been made can seem unstable, most of all where that element is among its competing phases.", "r²SCAN can give a metal moments that are too large, or that the real one lacks, and can choose the wrong order.", "r²SCAN's large moments on Mn made several metals' volumes over 5% too large in our tests."], "caution": "The crystal's structure or ground state is in some doubt; see the notes after the results.", "values": {"mean_surface_energy_J_per_m2": 1.7, "work_function_eV": [3.34, 3.5], "mean_tensile_surface_stress_averaged_over_directions_N_per_m": 1.1, "outer_atoms_move_out_from_slab_middle_A": [{"Mn": -0.07}, {"Mn": 0.11}], "moment_within_spheres_of_topmost_atoms_μB": [{"Mn": 3.94, "Fe": 2.59}, {"Mn": 3.83, "Fe": 2.36}], "their_moment_within_spheres_in_the_crystal_μB": [{"Mn": 3.24, "Fe": 2.33}, {"Mn": 3.26, "Fe": 2.33}]}, "structure": {"cell": {"a": 5.907}, "sites": [["Mn", "4a", 0, 0, 0], ["Mn", "4c", 0.25, 0.25, 0.25], ["Fe", "4b", 0.5, 0.5, 0.5], ["Ge", "4d", 0.75, 0.75, 0.75]], "relaxed_in": "r²SCAN", "starting_structure": "a calculated one from the Open Quantum Materials Database", "slab": {"atoms": 16, "thickness_A": 13.9, "surface_cell": {"a": 4.14, "b": 4.14, "gamma": 120.0}}}, "ground_state": {"method": "r²SCAN", "program": "dft", "energy_above_hull_meV_per_atom": 88, "magnetic_order": "antiferromagnetic"}, "notes_on_the_results": {"notes": ["Another cut of this face gives 1.62 J/m², as the mean of its two sides.", "The remaining notes are on the crystal's structure and ground state.", "Another structure of this formula, one built by analogy with a form of Co₂FeGe, in space group Fm-3m, lies 25 meV per atom below the crystal.", "In its magnetic order, a distortion strains the crystal by up to 1.7% and shifts atoms by up to 0.03 Å, which is averaged out in the structure that is given."]}, "run_times": {"this_property": ["The learned potential PET-OMat, first guess at the structure, which DFT may not use (8 atoms): 9 s on 4 vCPUs (Intel Xeon).", "The learned potential PET-OMat, screening and relaxations of candidate slabs, 3 runs (at most 96 atoms): from 25 s (1 face) to 45 s (7 faces) on 16 vCPUs, summing to 98 s.", "r²SCAN relaxation in a fixed cell (40 atoms, 30 k-points, spin-polarised, cell with vacuum, 8 steps): 2.7 min on 16 vCPUs (AMD EPYC).", "r²SCAN single point, 2 runs (spin-polarised): 82 s (8 atoms, 1,960 k-points) and 3.0 min (40 atoms, 64 k-points, cell with vacuum) on 16 vCPUs (AMD EPYC).", "r²SCAN single point (8 atoms, 2,156 k-points, spin-polarised): 8 s on one H100 GPU.", "r²SCAN single point (8 atoms, 2,048 k-points, spin-polarised): 12 min on 4 vCPUs (Intel Xeon 6975P-C).", "r²SCAN relaxation in a fixed cell, 3 runs (spin-polarised, cell with vacuum): from 53 s (16 atoms, 81 k-points, 9 steps) to 5.6 min (32 atoms, 54 k-points, 10 steps) on 16 vCPUs (AMD EPYC), summing to 8.0 min.", "r²SCAN single point, 4 runs (spin-polarised): from 41 s (16 atoms, 196 k-points, cell with vacuum) to 3.5 min (16 atoms, 1,120 k-points) on 16 vCPUs (AMD EPYC), summing to 8.4 min.", "Together these used 7.5 vCPU-hours and 8 s of an H100.", "These runs were for 4 cuts of its faces together."]}}